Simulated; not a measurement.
{"formula": "Ag2CuFeO4", "space_group": "P2/m", "property": "lattice thermal conductivity", "of": {"temperature_K": 600}, "method": {"name": "the phonons' Boltzmann equation with three-phonon, four-phonon and isotope scattering but none by spins, and wave-like tunnelling between branches, on forces from r²SCAN+U", "program": "The DFT code, phono3py 4.13 and FourPhonon 1.3, with our own scripts for the force constants", "known_error": "In our test of r²SCAN near 300 K on 44 crystals that are bonded in three dimensions, it lay typically 13% above single crystals' measured values and 50% above polycrystals', and one in ten was off by a factor of 2. None of those was a metal or a magnet, or held hydrogen."}, "notes": ["The crystal is taken as perfectly ordered, and any mixing of its elements on one kind of site, as in a solid solution, would usually lower the conductivity, and greatly if their masses differ widely.", "The conductivity is a mean over directions, for the perfect lattice as it is at 0 K, whether or not that survives to this temperature.", "The strongest bonds set the cubic forces' share, which says little of a loosely held atom.", "The carriers' medians are weighted by the heat that each mode carries, and that of the free path needn't be the product of the other two. These medians follow whichever modes still carry the heat, so more scattering can raise them.", "Branches are counted from the lowest at each wavevector.", "The phonons' mesh has 1,071 wavevectors, and a listed mode's share of the heat is that of all its equivalent wavevectors together. The modes nearest Γ also stand for the longer waves that the mesh misses, so their shares, and those of the lowest frequencies, depend on the mesh. The four-phonon rates are sampled at random, so the lifetime and share of a mode that is scattered mostly that way can be far off.", "Tunnelling between branches is in the conductivity, and is left out of the shares of the heat and of the medians.", "An element's sites are numbered in the order in which the structure lists them.", "The heat capacity and the diffusivity too are the vibrations' alone.", "Wavevectors q are in the reciprocal axes of the conventional cell.", "The remaining notes are on the crystal's structure and ground state.", "r²SCAN binds monovalent Cu in oxides too weakly against divalent Cu and the metal, by about 0.1 eV for each Cu atom in our test against measurement. So it makes Cu₂O unstable against CuO and Cu, though the real one is stable.", "r²SCAN+U can choose the wrong magnetic order, or give one to a crystal that really has none."], "caution": "Some of these results are doubtful; see the notes after them.", "values": {"conductivity_W_per_m_K": 9.3, "conductivity_by_axis_W_per_m_K": {"a": 7.3, "b": 7.4, "c": 13}, "principal_conductivities_W_per_m_K": [7.3, 7.4, 13], "isotopically_pure_conductivity_W_per_m_K": 9.3, "conductivity_in_100_nm_grains_W_per_m_K": 6.5, "conductivity_by_axis_within_one_100_nm_grain_W_per_m_K": {"a": 6.1, "b": 6.2, "c": 7.3}, "frequency_below_which_heat_is_carried_in_100_nm_grains_cm-1": {"50%": 115, "90%": 249}, "percent_of_heat_by_the_lowest_three_branches_in_100_nm_grains": 40, "lattice_thermal_diffusivity_mm2_per_s": 2.9, "isochoric_heat_capacity_MJ_per_m3_K": 3.24, "heat_carriers": {"median_free_path_nm": 19, "median_speed_km_per_s": 3.7, "median_lifetime_ps": 6.7, "percent_of_heat_capacity_that_carries_half_the_heat": 1.6}, "frequency_below_which_heat_is_carried_cm-1": {"50%": 69, "90%": 222}, "percent_of_heat_by_frequency_cm-1": {"0 to 50": 34, "50 to 100": 26, "100 to 150": 16, "150 to 200": 10, "200 to 250": 7, "250 to 300": 3, "over 300": 4}, "percent_of_heat_by_branch": {"1": 28, "2": 14, "3": 14, "4": 4, "5": 5, "6": 6, "7 to 24": 29}, "modes_that_carry_the_most_heat": [{"branch": 1, "at": "q = (1/9, 0, 0)", "equivalent_wavevectors": 2, "frequency_cm-1": 17, "speed_km_per_s": 5.6, "lifetime_ps": 110, "percent_of_heat": 5.7}, {"branch": 1, "at": "q = (1/9, 1/17, 0)", "equivalent_wavevectors": 4, "frequency_cm-1": 19, "speed_km_per_s": 5.1, "lifetime_ps": 72, "percent_of_heat": 5.2}, {"branch": 3, "at": "q = (0, 1/17, 1/7)", "equivalent_wavevectors": 4, "frequency_cm-1": 61, "speed_km_per_s": 7.1, "lifetime_ps": 19, "percent_of_heat": 2.7}, {"branch": 3, "at": "q = (0, 0, 1/7)", "equivalent_wavevectors": 2, "frequency_cm-1": 60, "speed_km_per_s": 7.6, "lifetime_ps": 23, "percent_of_heat": 2.4}, {"branch": 3, "at": "q = (1/9, 0, −1/7)", "equivalent_wavevectors": 2, "frequency_cm-1": 49, "speed_km_per_s": 6.1, "lifetime_ps": 29, "percent_of_heat": 1.8}, {"branch": 1, "at": "q = (1/9, 2/17, 0)", "equivalent_wavevectors": 4, "frequency_cm-1": 27, "speed_km_per_s": 4.0, "lifetime_ps": 36, "percent_of_heat": 1.3}, {"branch": 3, "at": "q = (1/9, 1/17, −1/7)", "equivalent_wavevectors": 4, "frequency_cm-1": 55, "speed_km_per_s": 4.4, "lifetime_ps": 21, "percent_of_heat": 1.1}, {"branch": 2, "at": "q = (1/9, 2/17, −1/7)", "equivalent_wavevectors": 4, "frequency_cm-1": 44, "speed_km_per_s": 4.9, "lifetime_ps": 22, "percent_of_heat": 1.1}], "heat_capacity_weighted_anharmonic_linewidth_percent_of_frequency": 3.1, "cubic_forces_at_classical_thermal_displacements_percent_of_harmonic": 26, "four_phonon_percent_of_heat_carrying_phonons_scattering": 22, "tunnelling_percent_of_conductivity": 4}, "structure": {"cell": {"a": 5.185, "b": 3.009, "c": 6.427, "beta": 105.42}, "sites": [["Ag", "1a", 0, 0, 0], ["Ag", "1e", 0.5, 0.5, 0], ["Cu", "1f", 0, 0.5, 0.5], ["Fe", "1g", 0.5, 0, 0.5], ["O", "2m", 0.1076, 0, 0.335], ["O", "2n", 0.3858, 0.5, 0.6654]], "relaxed_in": "r²SCAN+U (U = 2.5 eV on Fe)", "starting_structure": "a calculated one, made by putting other elements into a structure from the Materials Project or the Crystallography Open Database and relaxing it with the learned potential PET-OMat"}, "ground_state": {"method": "r²SCAN+U", "program": "dft", "energy_above_hull_meV_per_atom": 8, "magnetic_order": "antiferromagnetic"}, "notes_on_the_results": {"notes": ["The force constants were fitted to the forces in 46 randomly displaced supercells, without the long-range forces of Born charges, which couldn't be calculated.", "The direction of the lowest principal value lies 2° from a.", "The forces are those of the antiferromagnetic state that was calculated, at 0 K. Its spins or orbitals then have less symmetry than the crystal, so the fit averages the force constants over their domains, and misses the harmonic forces by 3.2%. Heat that the spins carry is left out, and so is their scattering of phonons. That scattering would lower the lattice's part, above all where the spins are disordered. In our test at 300 K, MnF₂, MnO and MnTe, and NiO and Fe₂O₃ with a U, came out at 0.7 to 1.4 times their measured conductivities, but Cr₂O₃ at 3.4 times.", "The conductivity would be 62% higher without four-phonon scattering, and 1% lower in the relaxation-time approximation. The rise without four-phonon scattering is more than those collisions' share suggests, partly since it rests on modes with little other scattering, which are sampled coarsely.", "Our own correction for the longest sound waves, which phono3py's mesh samples poorly, gives 10% of the conductivity.", "The grains' walls are taken to scatter every phonon. The conductivity in grains includes 0.34 W/(m K) of tunnelling, which was calculated again with the walls' scattering added to the modes' widths. The values by axis within one grain include tunnelling.", "Tunnelling isn't calculated again for the mean values without four-phonon scattering and with one isotope of each element, but is held at 0.34 W/(m K).", "By the fitted force constants, the lowest optical mode at Γ is 82 cm⁻¹, moving the atoms mostly along b, with 96% of its kinetic energy on Ag (64% on Ag2 and 32% on Ag1); and the lowest mode of the waves that double the cell, at q = (0, 0, 1/2), is 35 cm⁻¹, moving the atoms mostly along a, with 36% of its kinetic energy on Cu, 33% on O (16% on O1 and 16% on O2) and 32% on Fe. Under 40 cm⁻¹ the fit can be off by tens of cm⁻¹, and can hide a weak instability. A mode can be low because its atoms are heavy, so these shares needn't show which atom is held most loosely.", "A separate calculation of its harmonic spectrum, by frozen waves, found no imaginary mode at its own wavevectors.", "The remaining notes are on the crystal's structure and ground state.", "In its magnetic order, a distortion shifts atoms by up to 0.01 Å, which is averaged out in the structure that is given.", "The crystal has moments on Cu, which has no U, and in our tests on such compounds the gap in r²SCAN+U was typically a third of HSE06's."]}, "run_times": {"this_property": ["Drawing of randomly displaced supercells: 2 s on 4 vCPUs (AMD EPYC).", "r²SCAN+U single point, 48 runs (spin-polarised): from 97 s (96 atoms, 12 k-points) to 10 min (160 atoms, 18 k-points) on 16 vCPUs (AMD EPYC), summing to 3.9 h.", "r²SCAN+U single point, 2 runs (160 atoms, 48 k-points, spin-polarised): 11 to 12 min each on 32 vCPUs (AMD EPYC).", "PBEsol+U single point, 7 runs (32 atoms, spin-polarised): from 18 s (24 k-points) to 2.0 min (252 k-points) on 16 vCPUs (AMD EPYC), summing to 4.9 min.", "PBEsol+U search for the lowest filling of the orbitals (32 atoms, 8 k-points, spin-polarised, light settings): 50 s on 4 vCPUs (AMD EPYC).", "PBEsol+U relaxation, 2 runs (32 atoms, spin-polarised): 72 s (120 k-points, 2 steps) and 2.9 min (108 k-points, 13 steps) on 16 vCPUs (AMD EPYC).", "PBEsol+U single point with band energies (32 atoms, 252 k-points, bands at 319 k-points, spin-polarised): 3.5 min on 16 vCPUs (AMD EPYC).", "phono3py and FourPhonon, phonon Boltzmann transport with three-phonon scattering and randomly sampled four-phonon processes, after a fit of force constants to given forces (8 atoms, 1,071 three-phonon q-points): 3.8 min on 16 vCPUs (AMD EPYC).", "Together these used 78 vCPU-hours."]}}